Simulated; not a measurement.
{"formula": "SnReO4Cl", "space_group": "Pmn2_1", "property": "orbital make-up of the electronic states", "method": {"name": "r²SCAN+rVV10, with Löwdin's projections of the states", "program": "our DFT code", "known_error": "In our tests on 61 crystals, our DFT code and VASP agreed within 0.05 eV on a centre and 1 point on a share nine times in ten, but another choice of orbitals often changes a share by 10 to 60% of itself, and typically moves a centre by 0.1 eV, or by 0.3 for an early metal's d and 0.7 for a metal's p."}, "notes": ["Our DFT code projects the states on free atoms' orbitals, made orthogonal by Löwdin's method, and our own script averages over energy, so counts and shares are approximate.", "A shell's centre is the mean energy of the middle 80% of its filled states, over all its element's atoms, and its marks are the means around their 10% and 90% points. Its count includes its share of the bonds, so a formally empty shell has one too.", "What a shell has below the lowest energy that is counted, as in the 2s bands of N, O and F, is left out, so its count can be short.", "Energies are from the valence-band top, and states are counted down to −12 eV, or −17 for Sn 5s. A shell may have gaps between its marks, so its centre is a mean and needn't be a level. Weight in a distant band can pull a mark far out, and the centre too.", "The shares of the highest filled and the lowest empty state are means over any states that are degenerate with them. Those within 0.3 eV can differ, since a flatter band nearby can outweigh that state.", "The rest of the states lies in shells that aren't named, such as most elements' outer s, or in no orbital, as between the atoms. Most metals' empty p shells aren't projected on, so their neighbours' counts and shares take in part of that weight.", "These states are calculated without spin–orbit coupling, which would split Re 5d and Sn 5p.", "The remaining notes are on the crystal's structure and ground state.", "The gap in r²SCAN+rVV10 is typically 20 to 30% too narrow, by our tests."], "structure": {"cell": {"a": 5.675, "b": 9.383, "c": 4.524}, "sites": [["Sn", "2a", 0, 0.1755, 0], ["Re", "2a", 0, 0.6343, 0.0558], ["O", "2a", 0, 0.4599, 0.1705], ["O", "2a", 0, 0.6312, 0.6783], ["O", "4b", 0.2555, 0.7229, 0.1685], ["Cl", "2a", 0, 0.9629, 0.6349]], "relaxed_in": "r²SCAN+rVV10", "starting_structure": "a calculated one, made by putting other elements into a structure from the Materials Project or the Crystallography Open Database and relaxing it with the learned potential PET-OMat"}, "values": {"filled_shells": {"Sn 5s": {"electrons_per_atom": 1.8, "centre_eV": -3.39, "lower_mark_eV": -7.3, "upper_mark_eV": -0.1}, "Sn 5p": {"electrons_per_atom": 1.0, "centre_eV": -3.09, "lower_mark_eV": -6.2, "upper_mark_eV": -0.2}, "Re 5d": {"electrons_per_atom": 3.9, "centre_eV": -5.59, "lower_mark_eV": -6.7, "upper_mark_eV": -4.2}, "O 2p": {"electrons_per_atom": 4.7, "centre_eV": -3.5, "lower_mark_eV": -6.2, "upper_mark_eV": -1.7}, "Cl 3p": {"electrons_per_atom": 5.5, "centre_eV": -1.76, "lower_mark_eV": -3.7, "upper_mark_eV": -0.4}}, "shares_within_0.3_eV_of_the_valence_band_top_percent": {"Cl 3p": 37, "Sn 5s": 35, "O 2p": 14, "Sn 5p": 8, "Re 5d": 3, "the rest": 3}, "shares_within_0.3_eV_of_the_conduction_band_bottom_percent": {"Re 5d": 47, "O 2p": 40, "Sn 5p": 8, "Cl 3p": 1, "the rest": 4}, "shares_of_the_highest_filled_state_percent": {"Sn 5s": 38, "Cl 3p": 26, "O 2p": 22, "Sn 5p": 9, "Re 5d": 3, "the rest": 2}, "shares_of_the_lowest_empty_state_percent": {"Re 5d": 45, "O 2p": 34, "Sn 5p": 14, "the rest": 6}}, "ground_state": {"method": "r²SCAN+rVV10", "program": "our DFT code", "energy_above_hull_meV_per_atom": 97, "magnetic_order": "none"}, "run_times": {"this_property": ["Our DFT code, r²SCAN+rVV10 single point with density of states (14 atoms, 90 k-points, 720-point k-mesh for the density of states): 85 s on 16 vCPUs (Intel Xeon)."]}}